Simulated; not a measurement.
{"fragment": "SiI2N(CH3)2", "formula": "SiC2H6NI2", "face": "Ti₅Si₃(0001)", "about": "Part of a network of reactions for the thermal atomic layer deposition of Ti5Si3 on itself. The slab was cut from the crystal at rev-vdW-DF2's lattice (a = 7.444, c = 5.105 Å), and is 7.7 Å thick, with its lowest 53% of atoms held and Si and Ti outermost. In rev-vdW-DF2 it had the lowest surface energy of 13 endings of 3 low-index faces that aren't polar, each in its smallest cell, at chemical potentials midway between those of the film's equilibria with its two neighbouring solids. It's a magnet in rev-vdW-DF2, with up to 0.3 μB on an atom, and the learned potentials that proposed its structures take no spin. In rev-vdW-DF2's tests of this slab with Cl, CO and an adatom, a finer k-mesh than the energies' moved an energy of adsorption by up to 0.005 eV (0.2%), and more held layers by 0.08 eV (3.8%), where the percentages are of those energies' mean size. The moments lie in the slab's held underside, and the calculated crystal has none. They vary by a few μB a cell with the method and the k-mesh, at little cost in energy. r²SCAN+rVV10 would make the clean slab a stronger magnet, and 10 meV an atom lower than without spin, but that state isn't used.", "method": "Plane-wave PAW DFT. rev-vdW-DF2 made the structures and vibrations, from starts that learned potentials proposed, and r²SCAN+rVV10, optB88-vdW and RPBE are single points on those structures. optB88-vdW is close kin to rev-vdW-DF2, so their agreement shows little, and RPBE has no dispersion, so it binds large fragments too weakly. A star marks what is adsorbed. Each fragment is alone in its cell on a clean face, where a film that grows is crowded and rough. Energies are electronic, with no zero-point energy unless they say so. The slab is Ti54Si36, with its lowest 48 atoms held, in a cell of 1.44 nm² by 25 Å, with a dipole correction. Its k-mesh is 2×2 shifted for structures and 3×3 shifted for energies, which are extrapolated from a Gaussian smearing of 0.2 eV. Each energy had a search for lower electronic states. rev-vdW-DF2's also tested for a magnet, and the other methods have spin only where it found one. Free molecules and solids were relaxed in rev-vdW-DF2 too, in cells and meshes of their own, and each method has one cutoff for them and the slab. Atoms count as bonded within 1.22 times the sum of their covalent radii plus 0.1 Å, and hollows of different stacking aren't told apart. Wavenumbers are with the slab held still, so by the reduced mass the stretch of a bond to one of its atoms is too low, by up to about half where that atom is much the lighter.", "search": "The learned potential PET-MAD relaxed 112 starts, which were made by docking it at random sites. It then tried 96 changes to the lowest. Another learned potential relaxed 144 more starts. DFT relaxed 2 of the proposed structures.", "known_errors": ["Against 9 binding energies of H, O and small molecules on Ru, Rh and Ir, derived from measurements, the mean absolute error was 0.33 eV (29% of the mean size) in rev-vdW-DF2, 0.49 (43%) in r²SCAN+rVV10, 0.33 (29%) in optB88-vdW and 0.29 (25%) in RPBE. In rev-vdW-DF2, all of them were too strong. RPBE's error is mostly that of NH₃ and two alkanes, which it binds too weakly or not at all. In rev-vdW-DF2, 7 differences between them of over 0.2 eV (0.61 on average) were 25% off, and 100% had the right sign. So rev-vdW-DF2 missed our pass mark (0.2 eV and 25%, with differences under 50% off and 85% right in sign). Trends between faces are barely tested. No measured case had a halogen, a precursor or a large ligand, or was on Mo or a compound.", "A random 75 early fragments were searched again, about three times as hard and from another seed. In rev-vdW-DF2 that found a state over 0.1 eV lower (3% of a mean formation energy) in 6 of them, by at most 0.8 eV. The larger ones among them had had about 50 to 65 starts on PET-MAD, where later ones have 112."], "first_starts_that_became_something_else_on_PET-MAD": {"SiN(CH3)2* + 2 I*": 29, "SiIN(CH3)2* + I*": 24}, "formation_energy_eV": {"reaction": "2 CH4(g) + NH3(g) + SiH4(g) + 2 HI(g) → SiI2N(CH3)2* + 5.5 H2(g)", "rev-vdW-DF2": -3.62, "r²SCAN+rVV10": -3.52, "optB88-vdW": -3.64, "RPBE": -1.16, "range": "2.48 eV, 83% of their mean size (0.12 eV without RPBE)", "signs": "agree"}, "in_rev-vdW-DF2": {"bonded": "N to 1 Ti; Si to 3 Ti; I to 1 Ti (×2)", "bonds_to_the_slab_Å": {"N5–Ti(s)": [2.33], "Si10–Ti(s)": [2.55, 2.61, 2.61], "I11–Ti(s)": [2.95], "I12–Ti(s)": [2.95]}, "own_bonds_Å": {"C1–N5": 1.48, "N5–C6": 1.48, "N5–Si10": 1.8, "Si10–I11": 2.61, "Si10–I12": 2.61}, "bader_charge_e": -0.83, "bader_charges_e": {"C1": 0.3, "N5": -1.42, "C6": 0.3, "Si10": 0.74, "I11": -0.42, "I12": -0.42}, "work_function_eV": {"clean": 4.54, "with_it": 4.21}, "d_band_centre_of_the_bonded_atoms_when_clean_eV": 0.95, "moment_of_the_cell_μB": {"clean": 2.07, "with_it": 2.4}, "largest_move_of_a_slab_atom_Å": 0.14, "wavenumbers_cm-1": "39 47 53 72 85 99 117 148 183 186 235 260 265 311 354 387 423 588 910 1008 1074 1097 1125 1211 1385 1411 1413 1427 1430 1445 2911 2914 2978 2979 3030 3032", "structure_Å": "C1 0.00 0.00 2.93; H2 -0.22 -0.08 4.01; H3 0.10 -1.00 2.50; H4 0.96 0.53 2.79; N5 -1.07 0.76 2.25; C6 -1.20 2.07 2.93; H7 -2.02 2.66 2.50; H8 -1.38 1.93 4.01; H9 -0.26 2.64 2.79; Si10 -2.56 -0.10 1.69; I11 -4.62 1.01 2.85; I12 -2.63 -2.44 2.85; Ti(s) -0.97 0.82 -0.07; Ti(s) -2.65 -2.02 -0.07; Ti(s) -4.27 0.79 -0.07"}, "doubts": ["Some of these results are doubtful; see the notes after them."], "notes_on_the_results": {"doubts": ["It has no spin in r²SCAN+rVV10, which would make the slab a stronger magnet. Its energy includes rev-vdW-DF2's change with spin less the clean slab's, of -0.01 eV.", "It had the program's warning on its electronic state: unconfirmed state.", "In DFT 1 of its 2 starts didn't stay whole, and the lowest of those became SiN(CH3)2* + 2 I*, so this minimum may be a high and short-lived one, whose energy is no guide to how strongly the face binds it."]}, "run_times": ["a search for a fragment's poses with the learned potential PET-MAD (102 atoms): 1,576 s on 16 vCPUs (Intel Xeon).", "relaxations with a learned potential, and not DFT (102 atoms): 27 s on one shared H100.", "rev-vdW-DF2 relaxation of a slab, 3 runs (90 to 102 atoms): 360 to 2,952 s each on 16 vCPUs (AMD EPYC, Intel Xeon).", "rev-vdW-DF2 single point on a slab, with a search for lower electronic states, 4 runs (90 to 102 atoms): 38 to 9,352 s each on 16 vCPUs (AMD EPYC, Intel Xeon).", "r²SCAN+rVV10 single point on a slab, with a search for lower electronic states, 2 runs (90 to 102 atoms): 334 to 339 s each on 16 vCPUs (Intel Xeon).", "optB88-vdW single point on a slab, with a search for lower electronic states (90 atoms): 889 s on 16 vCPUs (AMD EPYC).", "RPBE single point on a slab, with a search for lower electronic states (90 atoms): 1,175 s on 16 vCPUs (AMD EPYC).", "rev-vdW-DF2 single point on a slab, with a search for lower electronic states (102 atoms): 932 s on 32 vCPUs (AMD EPYC).", "rev-vdW-DF2 force constants of an adsorbate by finite differences in the DFT code, 2 runs (102 atoms): 1,343 to 1,832 s each on 16 vCPUs (AMD EPYC, Intel Xeon).", "optB88-vdW single point on a slab, with a search for lower electronic states (102 atoms): 896 s on 32 vCPUs (AMD EPYC).", "RPBE single point on a slab, with a search for lower electronic states (102 atoms): 1,122 s on 32 vCPUs (Intel Xeon)."]}